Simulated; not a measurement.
{"formula": "Ca2Fe2O5", "space_group": "Pnma", "property": "relaxed structure and ground state", "method": {"name": "PBEsol", "program": "VASP 6.6.1", "in_general": "The crystal is relaxed with density functional theory in VASP, a plane-wave PAW code, using PBEsol, a GGA functional, with spin. DFT starts from a learned potential's guess (PET-MAD or PET-OMat) where that lies near the starting structure, and from the starting structure too where the guess goes far. A few collinear magnetic orders are tried wherever a moment survives, and the relaxation keeps the starting symmetry unless such an order lowers it. All this is at 0 K, for perfectly ordered crystals, without zero-point energy, spin–orbit coupling, a Hubbard U or long-range dispersion forces. VASP gives the energies, forces and stresses, and our own optimiser moves the atoms and the cell, with the stress corrected for the finite cutoff.", "caveats": ["The ground state's runs didn't search the filling of the open d or f shell, so a state of lower energy, perhaps with a gap, may have been missed."]}, "values": {"volume_Å3_per_atom": 12.04, "density_g_per_cm3": 4.17, "formation_energy_eV_per_atom": -2.131, "band_gap_eV": 0.09, "least_direct_gap_eV": 0.15, "magnetic_order": "antiferromagnetic", "net_spin_moment_μB_per_formula_unit": 0.0, "largest_atomic_spin_moment_μB": 3.38}, "structure": {"cell": {"a": 5.391, "b": 14.608, "c": 5.504}, "sites": [["Ca", "8d", 0.0311, 0.1096, 0.4826], ["Fe", "4a", 0, 0, 0], ["Fe", "4c", 0.0528, 0.25, 0.9395], ["O", "4c", 0.3942, 0.25, 0.8673], ["O", "8d", 0.0267, 0.6398, 0.9237], ["O", "8d", 0.2242, 0.519, 0.2741]], "relaxed_in": "PBEsol", "starting_structure": "a measured one from the Crystallography Open Database", "before_relaxation": {"space_group": "Pnma", "cell": {"a": 5.425, "b": 14.784, "c": 5.593}, "sites": [["Ca", "8d", 0.0184, 0.1079, 0.4769], ["Fe", "4a", 0, 0, 0], ["Fe", "4c", 0.0538, 0.25, 0.9346], ["O", "4c", 0.4035, 0.25, 0.8797], ["O", "8d", 0.0267, 0.641, 0.9226], ["O", "8d", 0.2371, 0.5162, 0.2625]]}}, "measured": ["Measured at 300 K: a = 5.425 Å, b = 14.784 Å and c = 5.593 Å (Kagomiya et al., Physical Chemistry Chemical Physics, 2017; COD 7229416). The relaxed volume is 3.4% smaller. In the measured cell, the relaxed fractional coordinates put every atom within 0.11 Å of its measured place."], "notes_on_the_results": {"notes": ["Relaxed Ca₂Fe₂O₅: space group Pnma, 36 atoms in the primitive cell, 12.04 Å³ per atom, 4.17 g/cm³", "Neighbours: Ca has 7 O (6 at 2.30 to 2.46 and 1 at 2.87 Å) [1 more O at 3.06 Å]. Fe1 has 6 O (2 at 1.95, 2 at 1.96 and 2 at 2.09 Å) [FeO₆ octahedron]. Fe2 has 4 O (2 at 1.83, 1 at 1.88 and 1 at 1.89 Å) [FeO₄ tetrahedron, angles 105 to 123°]. O1 has 2 Fe at 1.88 and 1.89 Å (129° apart) and 2 Ca at 2.33 Å. O2 has 2 Fe at 1.83 and 2.09 Å (140° apart) and 2 Ca at 2.30 and 2.45 Å. O3 has 2 Fe at 1.95 and 1.96 Å (160° apart) and 4 Ca (3 at 2.33 to 2.46 and 1 at 2.87 Å). The shortest Ca–Fe distance is 2.99 Å, Ca–Ca 3.22 Å and Fe–Fe 3.41 Å.", "Formation energy: −2.131 eV per atom, from fcc Ca (space group Fm-3m), hcp Fe (space group P6_3/mmc, antiferromagnetic in PBEsol, unlike the real metal; PBEsol puts this form 36 meV per atom lower than bcc Fe) and O₂ molecules.", "Magnetism: antiferromagnetic, with no net moment. Spins are opposed in all of the Fe2–Fe2 pairs at 3.41 Å and in all of the Fe1–Fe2 pairs at 3.68 Å. The spins form alternating (120) layers, 2.2 Å apart. The pairs that O bridges at over 140° are Fe–O–Fe at 3.85 Å (160°), all opposed. The moments within atomic spheres, whose radii are about 0.4 of each atom's shortest bond and so grow with it, are Fe1 ±3.38, Fe2 ±3.16, O2 ±0.12 μB.", "This is the lowest state found from 43 collinear starts. On one structure close to the final one, rougher runs with fewer k-points give the states these energies in meV per Fe, by the share of pairs that are opposed: this order (all of Fe2–Fe2 at 3.41 Å, all of Fe1–Fe2 at 3.68 Å and all of Fe1–Fe1 at 3.85 Å), −298; none of Fe2–Fe2 at 3.41 Å, all of Fe1–Fe2 at 3.68 Å and none of Fe1–Fe1 at 3.85 Å, −147; half of Fe2–Fe2 at 3.41 Å, half of Fe1–Fe2 at 3.68 Å and half of Fe1–Fe1 at 3.85 Å, −138; parallel, 0. With each relaxed and with the full k-points, this state lies 200 meV per Fe below parallel spins. The list leaves out further states, from −122 up.", "Band gap (PBEsol): 0.09 eV, indirect, from the zone-boundary point k = (0, 0, 0.5) to the zone-boundary point k = (0.5, 0, 0). The least direct gap is 0.15 eV, at the zone-boundary point k = (0, 0, 0.5). Here k is in the reciprocal axes of the conventional cell."]}, "run_times": {"this_calculation": ["The learned potential PET-OMat, first guess at the structure, which DFT may not use (36 atoms): 10 s on 4 vCPUs (AMD EPYC).", "VASP, PBEsol single point, 50 runs: from 2.7 min (36 atoms, 32 k-points, light settings) to 54 min (36 atoms, 32 k-points, spin-polarised, light settings) on 32 vCPUs, summing to 9.8 h.", "The learned potential PET-OMat, finite-difference Hessian to precondition DFT's relaxation, 7 runs (36 atoms): 9 to 19 s each on 4 vCPUs, summing to 95 s.", "VASP, PBEsol relaxation, 7 runs (36 atoms, 50 k-points, spin-polarised): from 51 min (9 steps) to 3.8 h (11 steps) on 32 vCPUs, summing to 15 h.", "VASP, PBEsol single point with band energies (36 atoms, 50 k-points, bands at 137 k-points, spin-polarised): 57 min on 32 vCPUs (Intel Xeon).", "Together these used 813 vCPU-hours."]}}